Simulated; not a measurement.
{"formula": "BP", "crystal": "BP", "space_group": "F-43m", "property": "how much a point defect lowers the lattice thermal conductivity", "of": {"defect": "W on B's site", "site": "4a (0, 0, 0)", "charge": 0, "unpaired_electrons": 1, "guest's_distance_from_that_site_in_r²SCAN_Å": 0.01, "masses_amu": {"W": 183.8, "B": 10.8}, "1e20_per_cm3_as_percent_of_the_atoms": 0.12}, "series": ["Defects on B's site in BP, at a charge of 0, as scatterers of heat", "W on B's site in BP, at each charge, as a scatterer of heat", "W on B's site in different crystals, at a charge of 0, as a scatterer of heat"], "method": {"programs": "VASP 6.6.1 for the forces, phono3py 4.13 for three-phonon scattering and the Boltzmann equation, FourPhonon 1.3 for four-phonon scattering, and our own scripts for the sum over the three lowest branches, isotope scattering (by Tamura's formula), relaxations, force constants and T-matrix", "steps": ["The defect's spin and starting structure were taken from a separate search of ours in VASP, among several structures. By that search's energies in r²SCAN, set against HSE06's band edges, this is its stable charge for Fermi levels from 0.89 to 1.52 eV above the valence-band top, in a gap of 1.96 eV.", "It was relaxed in r²SCAN in supercells of 64 and 216 sites, and from r²SCAN's structure in HSE06 and in PBEsol in 64, each at that method's own lattice constants, with its spin held. Since one k-point can distort a defect in the small supercell, r²SCAN relaxed it there with 4 symmetric ones, and the force that one alone then leaves was taken out of the other two methods' relaxations. Its distances and stretching constants are given for the large supercell in r²SCAN, and for the small one in the other two. ", "In each of those, force constants were calculated for the guest and its first neighbours, and for any far-moved or spin-bearing atoms and their neighbours, by moves of ±0.02 Å, with symmetry used for equivalent atoms. In r²SCAN's small supercell that was done for the nearest 17 atoms, out to about the second neighbours, and every method takes the outer ones' part from there. HSE06 and PBEsol take the change from the small supercell to the large one from r²SCAN. Further out, to about 9 Å, the change in the force constants comes from the defect's strain and the pure crystal's third-order constants.", "Each phonon's rate of scattering is the T-matrix's, which holds to all orders for one defect in an endless crystal (after Mingo and others, 2010). It's averaged over the defect's orientations, multiplied by the concentration, and added to the phonon's other rates. A rate that is given for a frequency is a weighted mean over the phonons within about 12% of it, each scaled to it as the fourth power (or within about 20% and as the square, for the pure crystal's). So near a sharp resonance it can be far from the rate at that very frequency. Mass and bonds interfere, so their separate parts don't add up to the whole. A resonance here is a frequency at which one scattering channel's phase shift rises through an odd multiple of π/2, where that channel scatters as strongly as it can. It may be sharp or very broad, and is counted only if the shift goes on by at least 0.1π before it falls back. The shifts are found with the crystal's spectrum smoothed over about 0.2% of its highest frequency, so a resonance that needs a sharper feature of that spectrum, such as a flat band's edge, isn't counted. In 200 tests on coarser grids of frequencies and wavevectors, 96% gave the same result within 3%. In the others the lowest resonance moved by up to 60%, or was found on only one grid.", "The pure crystal was relaxed in each method, at 0 K and with no thermal expansion. HSE06's was relaxed in r²SCAN with the hybrid's change in the forces and stress added, as found in a supercell of 64 atoms.", "Its harmonic force constants come from moving each atom by ±0.02 Å, in r²SCAN in a supercell of 216 atoms. HSE06's and PBEsol's are those, plus the method's own difference from r²SCAN in 64 atoms. Each supercell has one k-point, away from Γ, and a cutoff of 420 eV. The dipoles' long-range part has VASP's Born charges in PBEsol, and the electronic permittivity in r²SCAN from our DFT code.", "Its third- and fourth-order constants were fitted to the forces in small, randomly shaken supercells, in r²SCAN and in PBEsol. HSE06 has no fit of its own. It takes r²SCAN's, with the third order multiplied by 1.04, the ratio of the two methods' cubic forces in one shaken supercell.", "The conductivity is the lattice's alone, with three-phonon, four-phonon and natural isotope scattering, and is a mean over directions unless one is named. Relaxation times were summed over a mesh of 29,791 wavevectors, except in the three lowest branches, which our own script summed over 6,000 distinct ones that crowd towards Γ. There the three- and four-phonon rates are interpolated, with the three-phonon ones near Γ calculated on meshes two and four times as fine. For longer waves than were calculated, both are taken to fall as the square of the frequency. What the full solution of the Boltzmann equation adds to the relaxation times' result was taken from a mesh of 9,261 wavevectors, and the tunnelling between branches was added."], "known_error": "This method missed our pass mark against measurements at 300 K. For 11 impurities that give few free carriers, r²SCAN's added thermal resistivity is typically off by a factor of 1.6, either way, where the mark was 1.5. The worst three are off by 2.5 to 3, and the conductivity itself typically by 22%. Of 21 pairs of their samples that differ clearly, 15 are in the right order. A twelfth impurity gave no result. The change in the force constants is cut off beyond the nearest atoms, in every method alike. Against r²SCAN's own forces for a frozen sound wave, on ten dopants, that put the bonds' part of the scattering off by about 10% in the middle of the acoustic band, and by a typical factor of 1.5 (2.7 at worst) at the lowest frequencies tested, either way. Against published calculations of 12 defects, r²SCAN's added resistivity is within 40% for nine. For three shallow dopants it's about two to four times smaller than theirs, which we haven't explained."}, "results": {"r²SCAN": {"mean_conductivity_at_300_K_W_per_m_K": {"pure": 452, "1e17 per cm³": 444, "1e18 per cm³": 405, "1e19 per cm³": 275, "1e20 per cm³": 105, "1e21 per cm³": 27.2}, "defects_per_cm3_that_lower_it_by": {"a tenth": 9.5e+17, "half": 1.9e+19}, "with_1e20_defects_per_cm3": {"fall_at_300_K_percent": 77, "added_thermal_resistivity_at_300_K_m_K_per_kW": 7.3, "conductivity_at_300_K_with_part_of_the_scattering_W_per_m_K": {"the change of mass alone": 123, "the change of the bonds alone": 172}, "other_conductivities_W_per_m_K": {"at 200 K": {"pure": 903, "with_defects": 140}, "at 400 K": {"pure": 297, "with_defects": 87.1}, "at 600 K": {"pure": 177, "with_defects": 67.1}, "with boundaries that limit free paths to 20 nm, at 300 K": {"pure": 34.1, "with_defects": 24.7}, "with boundaries that limit free paths to 100 nm, at 300 K": {"pure": 105, "with_defects": 49.7}, "with boundaries that limit free paths to 1000 nm, at 300 K": {"pure": 272, "with_defects": 71.6}}, "below_which_half_of_the_heat_is_carried_by_relaxation_times_at_300_K": {"frequency_THz": {"pure": 5.7}, "free_path_nm": {"pure": 540}}, "mean_scattering_rates_of_phonons_at_300_K_per_ns": {"1.5 THz": {"by_the_defects": 2.1, "by_their_mass_alone": 1.5, "by_their_bonds_alone": 0.23, "in_the_pure_crystal": 2.3}, "2 THz": {"by_the_defects": 12, "by_their_mass_alone": 6.7, "by_their_bonds_alone": 0.72, "in_the_pure_crystal": 4.8}, "3 THz": {"by_the_defects": 1000, "by_their_mass_alone": 150, "by_their_bonds_alone": 3.7, "in_the_pure_crystal": 7.2}, "4 THz": {"by_the_defects": 110, "by_their_mass_alone": 670, "by_their_bonds_alone": 12, "in_the_pure_crystal": 6.8}, "6 THz": {"by_the_defects": 110, "by_their_mass_alone": 78, "by_their_bonds_alone": 160, "in_the_pure_crystal": 15}, "8 THz": {"by_the_defects": 170, "by_their_mass_alone": 69, "by_their_bonds_alone": 190, "in_the_pure_crystal": 36}}}, "lowest_resonance": {"frequency_THz": 2.9}, "the_guest's_neighbours": [{"to": "4 P", "distance_Å": 2.24, "stretching_constant_eV_per_Å2": 19.6}], "B's_neighbours_in_the_pure_crystal": [{"to": "4 P", "distance_Å": 1.96, "stretching_constant_eV_per_Å2": 9.3}], "principal_stiffnesses_against_moving_that_atom_alone_eV_per_Å2": {"W": [29.8, 30.4, 30.4], "B in the pure crystal": [19.9, 19.9, 19.9]}}, "HSE06": {"mean_conductivity_at_300_K_W_per_m_K": {"pure": 513, "1e17 per cm³": 504, "1e18 per cm³": 458, "1e19 per cm³": 305, "1e20 per cm³": 114, "1e21 per cm³": 29.4}, "defects_per_cm3_that_lower_it_by": {"a tenth": 9.1e+17, "half": 1.7e+19}, "with_1e20_defects_per_cm3": {"fall_at_300_K_percent": 78, "added_thermal_resistivity_at_300_K_m_K_per_kW": 6.9, "conductivity_at_300_K_with_part_of_the_scattering_W_per_m_K": {"the change of mass alone": 133, "the change of the bonds alone": 186}, "other_conductivities_W_per_m_K": {"at 200 K": {"pure": 1010, "with_defects": 151}, "at 400 K": {"pure": 339, "with_defects": 94.1}, "at 600 K": {"pure": 202, "with_defects": 72.8}, "with boundaries that limit free paths to 20 nm, at 300 K": {"pure": 35.3, "with_defects": 25.6}, "with boundaries that limit free paths to 100 nm, at 300 K": {"pure": 112, "with_defects": 52.1}, "with boundaries that limit free paths to 1000 nm, at 300 K": {"pure": 305, "with_defects": 75.6}}, "below_which_half_of_the_heat_is_carried_by_relaxation_times_at_300_K": {"frequency_THz": {"pure": 5.9}, "free_path_nm": {"pure": 550}}, "mean_scattering_rates_of_phonons_at_300_K_per_ns": {"1.5 THz": {"by_the_defects": 2.0, "by_their_mass_alone": 1.5, "by_their_bonds_alone": 0.22, "in_the_pure_crystal": 2.2}, "2 THz": {"by_the_defects": 11, "by_their_mass_alone": 6.5, "by_their_bonds_alone": 0.71, "in_the_pure_crystal": 4.2}, "3 THz": {"by_the_defects": 1100, "by_their_mass_alone": 140, "by_their_bonds_alone": 3.6, "in_the_pure_crystal": 6.2}, "4 THz": {"by_the_defects": 110, "by_their_mass_alone": 690, "by_their_bonds_alone": 12, "in_the_pure_crystal": 6.6}, "6 THz": {"by_the_defects": 110, "by_their_mass_alone": 79, "by_their_bonds_alone": 150, "in_the_pure_crystal": 12}, "8 THz": {"by_the_defects": 170, "by_their_mass_alone": 70, "by_their_bonds_alone": 190, "in_the_pure_crystal": 32}}}, "lowest_resonance": {"frequency_THz": 3.0}, "the_guest's_neighbours": [{"to": "4 P", "distance_Å": 2.23, "stretching_constant_eV_per_Å2": 20.6}], "B's_neighbours_in_the_pure_crystal": [{"to": "4 P", "distance_Å": 1.96, "stretching_constant_eV_per_Å2": 10.1}], "principal_stiffnesses_against_moving_that_atom_alone_eV_per_Å2": {"W": [30.0, 31.7, 31.7], "B in the pure crystal": [21.0, 21.0, 21.0]}}, "PBEsol": {"no_result": "Relaxed in PBEsol, in the small supercell, its highest filled level lies only 0.05 eV below the lowest empty one of that spin. Its vibrations would then mix those levels, which force constants don't describe."}}, "agreement": "At 300 K, 1e20 of these defects per cm³ lower the mean conductivity by 77% in r²SCAN and 78% in HSE06. So the methods agree closely on the added resistivity, whose largest value is 1.06 times the smallest. Beside that of the B that it replaces, the guest's mean stiffness is 51% higher in r²SCAN and 48% higher in HSE06. In r²SCAN and HSE06 the change of mass alone scatters more than that of the bonds. The lowest resonance is at 2.9 THz in r²SCAN and 3.0 THz in HSE06.", "structure": {"host": {"cell_in_Å": {"r²SCAN": {"a": 4.532}, "HSE06": {"a": 4.516}, "PBEsol": {"a": 4.521}}, "sites_in_r²SCAN": [["B", "4a", 0.0, 0.0, 0.0], ["P", "4c", 0.25, 0.25, 0.25]], "starting_structure": "a measured one from the Crystallography Open Database"}, "the_guest's_place_in_r²SCAN_as_fractions_of_the_cell": [0.001, 0.999, 0.001], "nearby_atoms_in_r²SCAN_in_Å_from_the_guest_with_x_along_a_and_y_in_the_plane_of_a_and_b": [["W", 0.0, 0.0, 0.0], ["P", 1.29, 1.3, 1.29], ["P", -1.3, -1.29, 1.29], ["P", -1.3, 1.29, -1.29], ["P", 1.29, -1.29, -1.3], ["B", 0.0, 2.32, -2.32], ["B", 0.0, -2.31, 2.31], ["B", -0.02, -2.31, -2.32], ["B", -0.02, 2.32, 2.31], ["B", 2.32, 0.0, 2.32], ["B", 2.32, -2.32, 0.0], ["B", 2.33, 2.32, 0.0], ["B", -2.34, -2.32, 0.0], ["B", -2.33, 0.0, -2.32], ["B", 2.33, 0.0, -2.33], ["B", -2.33, 2.32, 0.0], ["B", -2.34, 0.0, 2.32]]}, "notes": {"on all the methods": ["These values are for this defect alone, spread at random, with no clusters or precipitates. The higher concentrations may be far more than the crystal can dissolve.", "Scattering by the defect's spin, or by its hopping between equivalent distortions, is left out.", "Spin–orbit coupling is left out.", "In r²SCAN, the added resistivity at 1e20 per cm³ changes by 0.43% without the finest mesh of wavevectors, by relaxation times, and by 4.7% if the second neighbours' own force constants come from the strain alone.", "The pure crystal's own force constants and scattering rates were calculated once beforehand, in 77 core-hours, which the runs below leave out."], "on r²SCAN": ["Its highest filled level lies only 0.35 eV below the lowest empty one of that spin. The force constants are sensitive to that gap, and phonons may also scatter by exciting the electrons, which is left out."], "on HSE06": ["Force constants that should be equal differ from their mean by up to 0.93 eV/Å², or 4.1% of a host atom's stiffness, so they are rough."]}, "run_times": ["r²SCAN relaxation in VASP, 2 runs (64 to 216 atoms): 732 to 1,397 s each on 32 vCPUs (AMD EPYC).", "r²SCAN relaxation in VASP (64 atoms): 69 s on 16 vCPUs (Intel Xeon).", "r²SCAN force constants in VASP, 3 runs (64 atoms): 1,072 to 3,082 s each on 16 vCPUs (AMD EPYC, Intel Xeon).", "the change in the force constants, and the supercell's stability, 5 runs: 1 to 2 s each on 4 vCPUs (AMD EPYC, Intel Xeon).", "r²SCAN force constants in VASP, 2 runs (216 atoms): 1,271 to 2,050 s each on 32 vCPUs (AMD EPYC, Intel Xeon).", "the T-matrix, and the Boltzmann equation in phono3py, 2 runs: 299 to 301 s each on 16 vCPUs (Intel Xeon).", "the scattering's phase shifts, for any resonances, 2 runs: 63 to 65 s each on 16 vCPUs (AMD EPYC).", "HSE06 relaxation in VASP (64 atoms): 769 s on 16 vCPUs (Intel Xeon).", "HSE06 single point, with the orbitals' phases, in VASP (64 atoms): 377 s on 16 vCPUs (Intel Xeon).", "HSE06 force constants in VASP, 2 runs (64 atoms): 4,449 to 5,916 s each on 16 vCPUs (Intel Xeon).", "PBEsol relaxation in VASP, 2 runs (64 atoms): 96 to 326 s each on 16 vCPUs (Intel Xeon)."]}